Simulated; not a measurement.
{"formula": "ErMn2Ge2", "space_group": "I4/mmm", "property": "Bader charges", "method": {"name": "r²SCAN, with Bader's analysis of the density", "program": "our DFT code", "known_error": "In our tests on ten compounds of lanthanides with 4f in the core, our DFT code's charge on the lanthanide was 0.03 to 0.08 e higher than VASP's, and no other element's differed by more."}, "notes": ["A Bader charge is not an oxidation state: in a salt it's usually smaller, and in an alloy it also counts how the atoms share the space.", "Our own script averages the atoms' charges, and gives any maximum of the density on a bond between two like atoms of a non-metal or metalloid to those atoms.", "Electrons between the atoms, as in an electride, count as an atom's unless the density has a maximum there.", "The remaining notes are on the crystal's structure and ground state.", "Er is calculated as trivalent, with its 4f electrons held in the core, so their moment and levels are left out. Its PAW file is pslibrary's, regenerated with an added f projector that was set by agreement with VASP.", "r²SCAN can give a metal moments that are too large, or that the real one lacks, and can choose the wrong order.", "r²SCAN's large moments on Mn made several metals' volumes over 5% too large in our tests."], "caution": "The crystal's structure or ground state is in some doubt; see the notes after the results.", "structure": {"cell": {"a": 4.044, "c": 10.847}, "sites": [["Er", "2a", 0, 0, 0], ["Mn", "4d", 0, 0.5, 0.25], ["Ge", "4e", 0, 0, 0.3851]], "relaxed_in": "r²SCAN", "starting_structure": "a calculated one from the Materials Project"}, "values": {"mean_charges_e": {"Er": 1.63, "Mn": 0.39, "Ge": -1.21}, "mean_basin_volumes_Å3": {"Er": 16.6, "Mn": 13.9, "Ge": 22.2}}, "ground_state": {"method": "r²SCAN", "program": "our DFT code", "energy_above_hull_meV_per_atom": 0, "magnetic_order_without_4f_moments": "antiferromagnetic"}, "notes_on_the_results": {"notes": ["The remaining notes are on the crystal's structure and ground state.", "In its magnetic order, a distortion shifts atoms by up to 0.03 Å, which is averaged out in the structure that is given."]}, "run_times": {"this_property": ["Our DFT code, r²SCAN single point with Bader charges (20 atoms, 400 k-points, spin-polarised): 49 s on 16 vCPUs (AMD EPYC)."]}}